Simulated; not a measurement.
{"formula": "LaTiOsO6", "space_group": "P312", "property": "altermagnetism and spin splitting", "method": {"name": "r²SCAN", "program": "dft", "known_error": "Its classing of a given order agreed with a second analysis for all 137 antiferromagnets in our tests, so it is as sure as the calculated order and structure."}, "notes": ["The values leave out spin–orbit coupling.", "The remaining notes are on the crystal's structure and ground state.", "With spin–orbit coupling a gap in r²SCAN is usually too narrow, so it needn't be nearer the real one than the gap without.", "The magnetic orders were compared without spin–orbit coupling, which is strong on Os, and can change which is lowest.", "r²SCAN can choose the wrong magnetic order, or give one to a crystal that really has none."], "caution": "The crystal's structure or ground state is in some doubt; see the notes after the results.", "structure": {"cell": {"a": 5.171, "c": 5.201}, "sites": [["La", "1a", 0, 0, 0], ["Ti", "1d", "1/3", "2/3", 0.5], ["Os", "1f", "2/3", "1/3", 0.5], ["O", "6l", 0.3708, 0.0005, 0.2918]], "relaxed_in": "r²SCAN", "starting_structure": "a calculated one, made by putting other elements into a structure from the Materials Project or the Crystallography Open Database and relaxing it with the learned potential PET-OMat"}, "values": {"is_altermagnet": false, "largest_spin_moment_within_a_sphere_μB": 1.38}, "ground_state": {"method": "r²SCAN", "program": "dft", "energy_above_hull_meV_per_atom": 14, "magnetic_order": "antiferromagnetic"}, "notes_on_the_results": {"notes": ["In the calculated order, spins are parallel out to 5.17 Å, and opposed in all of the Os–Os pairs at 5.20 Å and in all at 7.33 Å. The real crystal's pattern can be another.", "It isn't an altermagnet, since a translation takes one spin's atoms to the other's, which makes the two spins' bands the same at every k-point. None of the orders that were searched is one.", "The remaining notes are on the crystal's structure and ground state.", "The crystal lies 14 meV per atom above another structure of this formula, one from our own calculations in space group P-1.", "Without a U, the gap in r²SCAN of a compound with moments on an open d shell can be several times too narrow."]}}